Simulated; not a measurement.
{"formula": "Ba4AgF10", "space_group": "R-3m", "property": "relaxed structure and formation energy", "method": {"name": "r²SCAN", "program": "dft", "known_error": "On oxides and halides in our tests, it missed measured formation enthalpies by 0.07 eV per atom and volumes by 1% on average. Its competing phases and elements may have used any of our builds. Put on one zero, their energies agreed within 0.13 meV per atom in nine of ten, but about one magnetic run in fifty ended in another state."}, "notes": ["A learned potential took the relaxation's first steps, and DFT finished it. No distortion of lower symmetry was looked for, except any that an order of spins or orbitals brings, so the crystal may be unstable against one.", "The hull is built from a list of measured and predicted phases of these elements, in the same method. Most of those were relaxed by a learned potential and then loosely by DFT, which in a few left the potential's cell as it was.", "In our tests the cohesive energies of 22 transition metals missed by 0.4 eV per atom on average, and a compound carries its elements' errors in proportion.", "A label such as Ba1 counts that element's sites, in the structure's order.", "The formation energy is relative to fcc Ag, bcc Ba and F₂ molecules.", "Our list of phases has no other structure of this formula, so none was compared.", "r²SCAN can choose the wrong magnetic order, or give one to a crystal that really has none."], "caution": "Some of these results are doubtful; see the notes after them.", "structure": {"cell": {"a": 4.363, "c": 50.384}, "sites": [["Ag", "3a", 0, 0, 0], ["Ba", "6c", 0, 0, 0.2023], ["Ba", "6c", 0, 0, 0.3928], ["F", "6c", 0, 0, 0.0414], ["F", "6c", 0, 0, 0.149], ["F", "6c", 0, 0, 0.2559], ["F", "6c", 0, 0, 0.3427], ["F", "6c", 0, 0, 0.4466]], "relaxed_in": "r²SCAN", "before_relaxation": {"source": "a calculated one from the Alexandria database", "space_group": "R-3m", "cell": {"a": 4.431, "c": 51.067}, "sites": [["Ag", "3a", 0, 0, 0], ["Ba", "6c", 0, 0, 0.2022], ["Ba", "6c", 0, 0, 0.393], ["F", "6c", 0, 0, 0.0423], ["F", "6c", 0, 0, 0.149], ["F", "6c", 0, 0, 0.2557], ["F", "6c", 0, 0, 0.3423], ["F", "6c", 0, 0, 0.4468]]}}, "values": {"formation_energy_eV_per_atom": -3.561, "energy_above_hull_meV_per_atom": 55, "cohesive_energy_eV_per_atom": 4.88, "band_gap_eV": 0.16, "gap_is_direct": false, "least_direct_gap_eV": 0.31, "density_g_per_cm3": 5.08, "volume_Å3_per_atom": 18.46, "magnetic_order": "ferromagnetic", "kind_of_order_is_decided_in_this_method": false, "net_moment_μB_per_formula_unit": 1.0, "dimensions_of_bonding": 3, "is_polar": false, "nearest_neighbours_Å": {"Ag–F": 2.09, "Ba–F": 2.52}, "neighbours": {"Ag": "8 F (2 at 2.09 and 6 at 2.56 Å, the nearest two 180° apart)", "Ba1 and Ba2": "8 F at 2.52 to 2.71 Å [BaF₈ cube]", "F1": "1 Ag at 2.09 Å and 3 Ba at 2.68 Å", "F2, F3 and F5": "4 Ba at 2.67 to 2.71 Å", "F4": "1 Ba at 2.52 Å and 3 Ag at 2.56 Å"}, "shortest_distances_of_other_pairs_Å": {"Ag–Ba": 3.91}, "lowest_mixture_of_other_formulas": [{"formula": "BaF2", "space_group": "Fm-3m", "share_of_atoms": 0.6, "formation_energy_eV_per_atom": -4.183, "structure_is_from": "the Materials Project"}, {"formula": "BaAgF4", "space_group": "I4/mcm", "share_of_atoms": 0.4, "formation_energy_eV_per_atom": -2.764, "structure_is_from": "OQMD"}], "energy_above_that_mixture_meV_per_atom": 55}, "notes_on_the_results": {"notes": ["The lowest orders that were compared lie within 1 meV per magnetic atom of each other, so in this method the crystal would order only below about 10 K, if at all, unless other pairs of spins couple more strongly.", "Through its 8 F, Ag shares edges with 6 Ag and 6 Ba. Through its 8 F, Ba1 shares edges with 12 Ba. Through its 8 F, Ba2 shares edges with 3 Ag and 9 Ba.", "The magnetic order is undecided, since the lowest states are too close to rank with confidence.", "The band gap is indirect, from the zone-boundary point k = (0, 0.5, 1) to the zone-boundary point k = (0, 0, 1.5). Both edges of the gap belong to the minority spin. The least direct gap within one spin lies at the zone-boundary point k = (0, 0, 1.5). Here k is in the reciprocal axes of the conventional cell.", "Without a U, the gap in r²SCAN of a compound with moments on an open d shell can be several times too narrow."]}, "run_times": {"relaxation_and_ground_state": ["The learned potential PET-MAD, first guess at the structure, which DFT may not use (15 atoms): 13 s on 4 vCPUs (AMD EPYC).", "r²SCAN single point, 5 runs (15 atoms): from 12 s (100 k-points, light settings) to 24 s (128 k-points, spin-polarised, light settings) on 4 vCPUs (AMD EPYC), summing to 83 s.", "r²SCAN single point, 6 runs (spin-polarised): from 7 s (30 atoms, 49 k-points, light settings) to 21 s (30 atoms, 100 k-points) on 16 vCPUs (AMD EPYC), summing to 78 s.", "r²SCAN relaxation (15 atoms, 169 k-points, spin-polarised, 6 steps): 15 s on 16 vCPUs (AMD EPYC).", "r²SCAN single point with band energies, 2 runs (15 atoms, 200 k-points, spin-polarised): 12 s (bands at 16 k-points) and 17 s (bands at 59 k-points) on 16 vCPUs (AMD EPYC).", "Together these used 39 vCPU-minutes."]}}